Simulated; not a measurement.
{"formula": "Sc5S7", "space_group": "C2/m", "property": "electric field gradients and quadrupole couplings", "method": {"name": "r²SCAN", "program": "dft", "known_error": "In our tests on 74 crystals, 83 quadrupole couplings of various elements lay typically 10% from the measured ones, and within 25% four times in five, though small ones can be far off."}, "notes": ["The gradients are for atoms at rest. Vzz is the tensor's principal value of largest size. A coupling is the size of eQVzz/h, for the isotope's tabulated quadrupole moment Q (Stone, IAEA, INDC(NDS)-0833, 2021). A site's number counts its element's sites in the structure's order."], "caution": "Some of these results are doubtful; see the notes after them.", "structure": {"cell": {"a": 12.052, "b": 3.58, "c": 11.069, "beta": 104.26}, "sites": [["Sc", "2a", 0, 0, 0], ["Sc", "4i", 0.1123, 0, 0.4224], ["Sc", "4i", 0.3003, 0, 0.1852], ["S", "2d", 0, 0.5, 0.5], ["S", "4i", 0.0401, 0, 0.7857], ["S", "4i", 0.2592, 0, 0.6453], ["S", "4i", 0.3419, 0, 0.9489]], "relaxed_in": "r²SCAN", "starting_structure": "a calculated one, made by putting other elements into a structure from the Materials Project or the Crystallography Open Database and relaxing it with the learned potential PET-OMat"}, "values": {"sites": {"Sc1": {"Vzz_1e21_V_per_m2": -1.24, "asymmetry": 0.12, "Vzz_axis": "towards a neighbouring S", "isotope": "45Sc", "quadrupole_coupling_size_MHz": 6.6, "highest_NQR_line_MHz": 1.41}, "Sc2": {"Vzz_1e21_V_per_m2": 1.16, "asymmetry": 0.23, "Vzz_axis": "towards a neighbouring S", "isotope": "45Sc", "quadrupole_coupling_size_MHz": 6.15, "highest_NQR_line_MHz": 1.31}, "Sc3": {"Vzz_1e21_V_per_m2": 3.08, "asymmetry": 0.51, "Vzz_axis": "along c (towards a neighbouring S)", "isotope": "45Sc", "quadrupole_coupling_size_MHz": 16.4, "highest_NQR_line_MHz": 3.42}, "S1": {"Vzz_1e21_V_per_m2": -2.28, "asymmetry": 0.01, "isotope": "33S", "quadrupole_coupling_size_MHz": 3.83, "highest_NQR_line_MHz": 1.92}, "S2": {"Vzz_1e21_V_per_m2": 2.03, "asymmetry": 0.78, "isotope": "33S", "quadrupole_coupling_size_MHz": 3.41, "highest_NQR_line_MHz": 1.87}, "S3": {"Vzz_1e21_V_per_m2": -2.42, "asymmetry": 0.49, "isotope": "33S", "quadrupole_coupling_size_MHz": 4.06, "highest_NQR_line_MHz": 2.11}, "S4": {"Vzz_1e21_V_per_m2": -1.6, "asymmetry": 0.19, "isotope": "33S", "quadrupole_coupling_size_MHz": 2.68, "highest_NQR_line_MHz": 1.35}}}, "ground_state": {"method": "r²SCAN", "program": "dft", "energy_above_hull_meV_per_atom": 51, "magnetic_order": "none"}, "notes_on_the_results": {"notes": ["At S1, S2, S3 and S4, a coarser mesh of k-points may change the gradient by up to a quarter, or by 0.04 × 10²¹ V/m² where it is small."]}, "run_times": {"this_property": ["r²SCAN single point with electric field gradients, 2 runs (12 atoms): 8 s (432 k-points) and 16 s (900 k-points) on 16 vCPUs (AMD EPYC)."]}}